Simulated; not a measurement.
{"formula": "Ta", "space_group": "Im-3m", "property": "thermal expansion", "method": {"name": "the quasi-harmonic approximation to first order (Grüneisen's relation), by finite displacements in r²SCAN", "program": "The DFT code for the forces and stresses, with our own scripts for the phonons and their sums", "known_error": "In our test of r²SCAN on 24 metals, mostly elements, the mean coefficient near 300 K was typically 10% from the measured one, and nine in ten were within 27%."}, "notes": ["The phonons are frozen waves at 6 special wavevectors, in supercells of up to 8 atoms, with the crystal pulled and pushed by up to 0.8%.", "The modes and the stiffness are kept as at 0 K, so above 300 K a real crystal's coefficient usually rises further than these do.", "The full quasi-harmonic approximation, which lets the crystal soften as it swells, is no surer than the first order. Here it takes each frequency as a straight line in the strain, which raised its value by 1 to 8% in our test on seven cubic crystals.", "In our test, a finer set of wavevectors typically moved the Grüneisen parameter of a group of modes by under 0.1, but by up to 0.4, and its mean frequency by up to 6%.", "Left out are defects, melting and other changes of phase, and any anharmonicity beyond the modes' shift with strain.", "The electrons are smeared by 0.25 eV, which weakens any anomaly that comes from the Fermi surface.", "A mean coefficient is over the directions, and at one temperature unless a range is named. The bulk moduli are Reuss's bound. Those at 0 and 300 K are the static lattice's at those temperatures' volumes, so they have only the softening that comes from swelling. The modes are grouped by frequency, and their Grüneisen parameters are weighted by heat capacity. Those, the thermal pressures and any compliances are at the volume of 0 K with zero-point motion, and the mean coefficient is the thermal pressure over three times the modulus there.", "The values leave out spin–orbit coupling.", "The remaining notes are on the crystal's structure and ground state.", "A real form can lie above another if it is made at high pressure or temperature. DFT can also misrank two forms, as r²SCAN puts rutile above anatase, and hcp Co above bcc."], "caution": "The crystal's structure or ground state is in some doubt; see the notes after the results.", "structure": {"cell": {"a": 3.305}, "sites": [["Ta", "2a", 0, 0, 0]], "relaxed_in": "r²SCAN", "starting_structure": "a measured one from the Crystallography Open Database"}, "values": {"mean_linear_expansion_at_300_K_1e-6_per_K": 6.5, "mean_linear_expansion_by_temperature_1e-6_per_K": {"100 K": 5.1, "200 K": 6.2, "300 K": 6.5, "400 K": 6.6, "500 K": 6.7, "700 K": 6.8, "1000 K": 7.0, "1300 K": 7.2}, "mean_linear_expansion_from_300_to_1000_K_1e-6_per_K": 6.8, "fully_quasi_harmonic_expansion_at_300_K_1e-6_per_K": 6.7, "electrons_part_of_expansion_1e-6_per_K": 0.2, "mean_gruneisen_parameter_at_300_K": 1.69, "mean_frequency_by_third_of_the_modes_cm-1": {"lowest": 78, "middle": 123, "highest": 145}, "gruneisen_parameter_by_third_of_the_modes": {"lowest": 1.5, "middle": 1.4, "highest": 2.2}, "part_of_mean_expansion_by_third_of_the_modes_1e-6_per_K": {"lowest": 1.8, "middle": 1.8, "highest": 2.7}, "thermal_pressure_at_300_K_MPa_per_K": 3.9, "zero_point_swelling_percent_of_volume": 0.17, "volume_at_300_K_Å3_per_atom": 18.16, "density_at_300_K_g_per_cm3": 16.55, "static_bulk_modulus_GPa": 201, "bulk_modulus_at_0_K_GPa": 200, "bulk_modulus_at_300_K_GPa": 198, "heat_capacity_at_constant_pressure_at_300_K_J_per_K_mol_atoms": 25.4, "specific_heat_at_300_K_J_per_g_K": 0.14, "electrons_part_of_heat_capacity_J_per_K_mol_atoms": 0.9}, "measured": ["The measured bulk modulus is 196 GPa, at 25 °C, by ultrasonic pulse superposition, on a single crystal (Katahara, thesis, 1977).", "The measured heat capacity is 25.4 J/(K·mol of atoms), at 298 K (quoted by the CRC Handbook of Chemistry and Physics, 2000).", "The measured linear thermal expansion is 6.5 × 10⁻⁶/K, at 300 K (quoted by Cohen and Gülseren, arXiv:cond-mat/0006213, 2000).", "The measured Grüneisen parameter is 1.64, at 300 K (quoted by Cohen and Gülseren, arXiv:cond-mat/0006213, 2000).", "Measured: Grüneisen parameter 1.75 (bcc).", "Measured: Grüneisen parameter 1.8.", "Measured: bulk modulus 192 GPa (bcc, Vinet fit, Ar pressure medium, high-pressure XRD).", "Measured: bulk modulus 200 GPa (300 K).", "Measured: bulk modulus 197 GPa (polycrystal, 293 K).", "Measured: density 16.7 g/cm³.", "Measured: density 16.6 g/cm³ (cubic).", "Measured: density 16.6 g/cm³ (at STP).", "Measured: heat capacity 25.3 J/(mol K) (273 to 373 K, mean over range).", "Measured: heat capacity 25.31 J/(mol K) (300 K).", "Measured: heat capacity 25.36 J/(mol K) (bcc, 298 K).", "Measured: linear thermal expansion coefficient 6.5 10⁻⁶/K (at STP).", "Measured: linear thermal expansion coefficient 6.5 10⁻⁶/K (300 K, experiment column).", "Measured: linear thermal expansion coefficient 6.5 10⁻⁶/K (bcc, 293 K).", "Measured: volume 18.06 Å³/atom (diffraction).", "Measured: volume 18.01 Å³/atom (diffraction)."], "ground_state": {"method": "r²SCAN", "program": "dft", "energy_above_hull_meV_per_atom": 9, "magnetic_order": "none"}, "notes_on_the_results": {"notes": ["The wavevectors were chosen by the learned potentials PET-OMAD and PET-MAD, which give 7.8 and 6.4 × 10⁻⁶/K for the mean coefficient, on structures that the potentials relaxed and DFT didn't. In our tests such a set typically missed a denser one's mean coefficient by 1%, and one time in ten by 4%.", "No mode at these wavevectors has a negative Grüneisen parameter.", "In DFT the crystal passes our test of stability at the wavevectors that give these numbers, near the volume that zero-point motion gives it. It is stable throughout the zone in the learned potentials PET-OMAD, PET-MAD and PET-OMat, on structures that the potentials relaxed and DFT didn't.", "A separate calculation of its harmonic spectrum, by frozen waves, found no imaginary mode at its own wavevectors.", "The remaining notes are on the crystal's structure and ground state.", "The crystal lies 9 meV per atom above another structure of this formula, a measured one (COD 2105715) in space group P-42_1m."]}, "run_times": {"this_property": ["The learned potential PET-OMAD, relaxation, and quasi-harmonic phonons in supercells (1-atom unit cell): 18 s on 4 vCPUs (AMD EPYC).", "The learned potential PET-MAD, relaxation, and quasi-harmonic phonons in supercells (1-atom unit cell): 24 s on 4 vCPUs (AMD EPYC).", "The learned potential PET-OMat, relaxation, and quasi-harmonic phonons in supercells (1-atom unit cell): 20 s on 4 vCPUs (AMD EPYC).", "r²SCAN single point, 18 runs: from 3 s (1 atom, 24×24×24 k-mesh) to 50 s (8 atoms, 196 k-points) on 4 vCPUs, summing to 9.2 min.", "Together these used 41 vCPU-minutes."]}}